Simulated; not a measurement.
{"formula": "LaNi4Si", "space_group": "Cmmm", "property": "surface energy and work function", "of": {"face": "(0 1 0)", "termination": "half a plane of LaSi, with Ni at 1.30 Å beneath it as cut"}, "method": {"name": "r²SCAN on a slab", "program": "dft", "known_error": "In our r²SCAN tests, work functions were 0.2 eV too low on average and up to 0.7 (37 faces of 16 crystals), and five elements' mean surface energies within 21% of measurement; compounds' are untested."}, "notes": ["The slab has no spin, so any moment that Ni would take up at the face is left out.", "The surface stress is rough: in our test on one face of a metal, it went from 0.8 to 1.9 N/m with the mesh and the thickness.", "The cut leaves half of one plane on each side, and a face that ends in a whole plane can have very different values.", "The cut breaks 33.9 La–Ni (2.81 to 3.14 Å), 19.4 Ni–Si (2.37 to 2.43 Å), 9.7 La–Si (3.27 Å), 4.8 La–La (3.96 Å) and 4.8 Ni–Ni (2.60 Å) bonds per nm², for the two new faces together.", "The slab is bare and stoichiometric. A learned potential (PET-OMat) chose its cut and starting positions, from which r²SCAN relaxed it. A reconstruction may have been missed, and no other thickness was tried."], "values": {"surface_energy_J_per_m2": 1.74, "work_function_eV": 3.13, "tensile_surface_stress_averaged_over_directions_N_per_m": 2.1, "outer_atoms_move_out_from_slab_middle_A": {"La": -0.21, "Si": -0.29}}, "structure": {"cell": {"a": 5.213, "b": 8.218, "c": 3.957}, "sites": [["La", "2a", 0, 0, 0], ["Ni", "4f", 0.25, 0.25, 0.5], ["Ni", "4i", 0, 0.342, 0], ["Si", "2c", 0.5, 0, 0.5]], "relaxed_in": "r²SCAN", "starting_structure": "a calculated one from the Materials Project", "slab": {"atoms": 48, "thickness_A": 16.4, "surface_cell": {"a": 6.54, "b": 6.54, "gamma": 74.4}}}, "ground_state": {"method": "r²SCAN", "program": "dft", "energy_above_hull_meV_per_atom": 0, "magnetic_order": "none"}, "notes_on_the_results": {"notes": ["Another cut of this face gives 1.71 J/m², as the mean of its two sides."]}, "run_times": {"this_property": ["The learned potential PET-OMat, first guess at the structure, which DFT may not use (6 atoms): 9 s on 4 vCPUs (Intel Xeon).", "The learned potential PET-OMat, screening and relaxations of candidate slabs, 3 runs (at most 112 atoms): from 44 s (1 face) to 2.0 min (12 faces) on 16 vCPUs, summing to 3.7 min.", "r²SCAN relaxation in a fixed cell, 4 runs (cell with vacuum): from 34 s (24 atoms, 64 k-points, 4 steps) to 1.7 min (48 atoms, 36 k-points, 5 steps) on 16 vCPUs (AMD EPYC), summing to 4.2 min.", "r²SCAN single point, 8 runs: from 12 s (6 atoms, 2,448 k-points) to 1.7 min (24 atoms, 168 k-points, cell with vacuum) on 16 vCPUs (AMD EPYC), summing to 5.5 min.", "Together these used 3.6 vCPU-hours.", "These runs were for 4 cuts of its faces together."]}}